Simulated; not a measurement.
{"material": "amorphous Al₅₆Zr₁₇La₁₆Ti₁₁ oxide", "nominal_atomic_percent": {"Al": 21.21, "La": 6.06, "O": 62.12, "Ti": 4.17, "Zr": 6.44}, "how_its_cells_were_made": "The learned potential PET-MAD-S 1.6 cooled 6 melts of about 102 atoms (starting temperature 3000 to 3500 K) at 66 to 78 K/ps, with its pressure corrected to DFT's, to 45% of their starting temperature, and then to 300 K in a few ps. VASP, in r²SCAN+rVV10 without spin, then relaxed each glass's atoms and volume at 0 K. Springs kept the hot anions from pairing. So fast a quench leaves more disorder than a real glass has, and the composition may really crystallise or unmix.", "cell": "Number 6 of 6. One cell's values scatter about the glass's.", "atoms_in_the_cell": {"Al": 20, "La": 6, "O": 61, "Ti": 5, "Zr": 6}, "structure": {"method": "A learned potential's quench, last relaxed in r²SCAN+rVV10 by our DFT code.", "cubic_cell_side_angstrom": 10.64, "positions_angstrom": {"Al": [[7.27, 6.82, 2.31], [4.73, 3.59, 0.7], [0.48, 10.62, 1.13], [10.35, 8.26, 8.52], [9.0, 5.15, 8.59], [7.92, 9.41, 3.63], [5.17, 8.56, 4.41], [9.73, 10.48, 6.14], [5.26, 9.42, 9.34], [7.69, 7.64, 10.07], [10.18, 2.75, 6.6], [10.0, 6.16, 6.42], [5.54, 1.23, 10.24], [3.46, 7.18, 8.21], [4.58, 2.68, 3.97], [6.68, 1.28, 2.43], [2.2, 6.75, 5.31], [1.8, 1.68, 5.24], [5.35, 9.09, 1.49], [0.52, 4.23, 4.21]], "La": [[8.05, 4.07, 0.88], [2.32, 9.9, 7.12], [5.93, 0.32, 6.32], [3.7, 6.03, 2.49], [10.6, 6.96, 2.77], [7.73, 4.26, 4.73]], "O": [[1.98, 0.75, 1.74], [9.49, 4.49, 6.92], [9.84, 0.29, 2.22], [3.67, 8.71, 9.01], [1.69, 4.72, 2.99], [8.31, 0.25, 7.09], [4.98, 6.47, 7.81], [7.62, 3.99, 8.98], [8.16, 6.61, 0.79], [6.71, 5.26, 6.66], [10.25, 6.56, 8.12], [2.05, 0.97, 8.89], [4.73, 3.97, 7.78], [9.02, 2.4, 5.25], [6.09, 2.28, 1.07], [1.08, 8.99, 1.52], [10.49, 9.19, 7.04], [4.94, 0.64, 8.5], [6.98, 10.18, 2.32], [1.79, 10.52, 4.61], [3.21, 1.51, 6.44], [2.56, 6.38, 9.45], [0.37, 1.06, 6.27], [9.93, 4.79, 10.06], [9.89, 2.15, 8.34], [9.66, 4.88, 3.47], [5.41, 6.9, 5.2], [5.82, 1.47, 3.95], [2.28, 7.69, 3.79], [3.01, 4.37, 0.71], [6.19, 8.36, 10.57], [9.11, 10.4, 4.51], [8.48, 7.86, 3.09], [0.58, 6.06, 5.17], [4.22, 2.43, 10.14], [4.96, 10.39, 0.3], [1.01, 3.35, 5.69], [7.25, 1.0, 9.83], [0.85, 2.95, 0.47], [5.33, 3.76, 5.11], [7.59, 6.47, 8.7], [10.44, 0.52, 10.25], [2.41, 7.47, 6.85], [6.35, 9.01, 7.93], [8.59, 7.01, 5.91], [1.29, 6.52, 0.91], [5.69, 4.85, 10.54], [1.1, 8.76, 9.42], [8.91, 8.82, 9.44], [3.62, 8.15, 1.16], [6.8, 9.08, 4.98], [4.32, 9.41, 5.77], [4.32, 3.55, 2.45], [2.93, 2.19, 3.96], [5.75, 7.67, 2.64], [4.48, 9.67, 3.1], [8.13, 2.32, 2.7], [1.78, 3.53, 8.69], [6.92, 5.15, 2.67], [3.32, 5.44, 5.1], [0.43, 2.5, 3.37]], "Ti": [[6.11, 4.95, 8.71], [2.16, 7.95, 0.03], [0.71, 2.02, 9.47], [9.54, 1.48, 3.53], [4.83, 5.19, 6.12]], "Zr": [[3.47, 2.37, 8.23], [6.8, 7.43, 6.7], [2.16, 2.88, 2.12], [8.77, 0.29, 9.02], [1.35, 4.91, 10.2], [2.51, 9.74, 3.0]]}}, "density": {"method": "The volume that VASP's r²SCAN+rVV10 gave after the learned potential's quench.", "known_error": "It was 4% from the measured density (root mean square) in 45 oxide glasses and dense films.", "g_per_cm3": 4.32}, "thermal_conductivity": {"method": "Calculated by the harmonic theory of Allen and Feldman, in r²SCAN+rVV10 without spin, by our plane-wave PAW DFT code. That relaxed the cell's atoms again at its volume, to 0.003 eV/Å, and found its force constants by perturbation theory, at 500 eV and Γ. They were interpolated to 4×4×4 wavevectors, with the long-ranged forces of the Born charges. A mode's diffusivity sums its couplings to the others by the heat flux, and we gave that sum's delta function a Gaussian's standard deviation of 1.3 meV, which is four spacings of the lower half of the modes. The modes have Bose–Einstein statistics, and the structure is frozen at every temperature. Anharmonicity, the long free paths of sound waves, any electrons' heat and a film's interfaces are left out.", "known_error": "It usually reads low, and it failed its check on films. For about 55 bulk oxide glasses at room temperature, it gave a median 0.8 of the measured value, and 0.65 to 1.1 for eight in ten. About a quarter of those were measured as diffusivities, which we multiplied by our own heat capacities. For 19 oxide and nitride films the median was 0.8 too, but that range was 0.5 to 1.6, and it predicted the changes between one laboratory's films no better than assuming none. In–Zn and In–Ga–Zn oxides read 0.45 to 0.75, and no oxide of Hf or Zr could be checked. Other temperatures are nearly unchecked, and the cold values can be much lower still, as Si₃N₄'s was at 100 K.", "at_300_k_w_per_m_k": 0.991, "along_x_y_and_z_at_300_k_w_per_m_k": [0.984, 0.934, 1.05], "by_temperature_w_per_m_k": {"100 K": 0.429, "150 K": 0.635, "200 K": 0.791, "250 K": 0.906, "300 K": 0.991, "400 K": 1.1, "500 K": 1.16, "600 K": 1.2}}, "dielectric_response": {"method": "Perturbation theory in r²SCAN+rVV10 by our DFT code, on a shifted 2×2×2 mesh, with the ions' part from the harmonic modes at Γ. One soft mode can dominate that part in a cell.", "known_error": "These weren't themselves checked against measurements. In 356 oxide cells both constants were a median 2% above those of a method in VASP, whose static constant erred by about 25% against measured oxides. That one was 1.6 to 1.8 times too high for five of nine films with much La or Zr, and only 0.4 to 0.6 of the four highest measured constants, those of Nb₂O₅, SrTa₂O₆, LaLuO₃ and a bismuth borate.", "electronic_dielectric_constant": 3.66, "static_dielectric_constant": 14.5, "mean_born_charges_e": {"Al": 2.9, "La": 4.08, "O": -2.17, "Ti": 4.3, "Zr": 4.69}}, "run_times": ["r²SCAN+rVV10 relaxation, perturbation theory with a field and Allen–Feldman sums in our DFT code (98 atoms): 433 s on 16 vCPUs (AMD EPYC)."]}